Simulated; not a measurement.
{"formula": "CdGeAs2", "space_group": "I-42d", "property": "core-level binding energy in X-ray photoemission", "of": {"line": "Cd 3d5/2"}, "method": {"name": "HSE06 without the valence electrons' spin–orbit coupling, with a core electron taken out of one atom in a supercell of 64 atoms, and the valence electrons relaxed (ΔSCF)", "program": "dft", "known_error": "In our tests without moments, this calculation in HSE06 put 15 measured lines of elements past Ti too low by 0.4 to 2.8 eV, so only differences between one element's crystals should be set against measurements."}, "notes": ["The hole leaves the supercell charged. The DFT code adds 0.12 eV for its periodic images, with the electrons' permittivity of 14.2 to 16.0 that it gives in r²SCAN.", "Counted from the valence band's top, an energy tells as much of that top as of the atom's charge, and a spectrum that is counted from the Fermi level would lie higher.", "The energies are the calculation's own, with no measured line to set their scale. In the supercell, the DFT code's search for a lower state of the electrons was off. Satellites, vibrations and surfaces are left out."], "caution": "The crystal's structure or ground state is in some doubt; see the notes after the results.", "values": {"binding_energy_from_the_valence_band_top_eV": 402.26, "counted_from": "the valence band's top"}, "structure": {"cell": {"a": 5.957, "c": 11.236}, "sites": [["Cd", "4a", 0, 0, 0], ["Ge", "4b", 0, 0, 0.5], ["As", "8d", 0.2784, 0.25, 0.125]], "relaxed_in": "r²SCAN+rVV10", "starting_structure": "a calculated one from the Materials Project"}, "ground_state": {"method": "r²SCAN+rVV10", "program": "dft", "energy_above_hull_meV_per_atom": 0, "magnetic_order": "none"}, "notes_on_the_results": {"notes": ["The same calculation in plain r²SCAN gives 404.74 eV. Part of that difference is the core's own, and alike in all of the element's crystals.", "The remaining notes are on the crystal's structure and ground state.", "In r²SCAN+rVV10, a gap as narrow as this crystal's is often half the real one, or less."]}, "run_times": {"this_property": ["HSE06 single point (8 atoms, 72 k-points): 29 s on 16 vCPUs (AMD EPYC).", "r²SCAN DFPT permittivity and Born charges with their ground state (8 atoms, 200 k-points, further k-points of its own for the field's response): 81 s on 16 vCPUs (AMD EPYC).", "pydefect, image-charge correction: 2 s on 4 vCPUs (AMD EPYC).", "HSE06 ΔSCF core-level binding energy from a ground state and a spin-polarised core-hole run (64 atoms, 9 k-points): 70 min on 32 vCPUs (Intel Xeon).", "r²SCAN+rVV10 single point (8 atoms, 72 k-points): 10 s on 4 vCPUs (AMD EPYC).", "r²SCAN single point (8 atoms, 72 k-points): 9 s on 4 vCPUs (AMD EPYC).", "r²SCAN ΔSCF core-level binding energy from a ground state and a spin-polarised core-hole run (64 atoms, 9 k-points): 3.4 min on 16 vCPUs (AMD EPYC).", "Together these used 39 vCPU-hours."]}}